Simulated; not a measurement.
{"formula": "GaAs", "space_group": "F-43m", "property": "relaxed structure and ground state", "method": {"name": "B3LYP", "program": "dft", "in_general": "The crystal is relaxed with density functional theory in a plane-wave PAW code, using B3LYP, a hybrid functional that was fitted to molecules, with a fifth of exact exchange, with spin. DFT starts from a learned potential's guess (PET-MAD or PET-OMat) where that lies near the starting structure, and from the starting structure too where the guess goes far. A few collinear magnetic orders are tried wherever a moment survives, and the relaxation keeps the starting symmetry unless such an order lowers it. All this is at 0 K, for perfectly ordered crystals, without zero-point energy, spin–orbit coupling, a Hubbard U or long-range dispersion forces. Here r²SCAN relaxes each crystal first and searches its magnetic orders. B3LYP then relaxes it again on a coarser k-mesh, and its energy is corrected to the usual mesh by the change that r²SCAN shows between the two. In HSE06, where we tested it, that leaves an error of about 2 meV per atom in an insulator, and up to 20 in a metal. Where both functionals give a crystal no moments and a gap of over 0.15 eV, and r²SCAN shows that the coarser mesh displaces its structure, that is corrected in the same way."}, "structure": {"cell": {"a": 5.763}, "sites": [["Ga", "4a", 0, 0, 0], ["As", "4c", 0.25, 0.25, 0.25]], "relaxed_in": "B3LYP", "starting_structure": "a measured one from the Crystallography Open Database", "before_relaxation": {"space_group": "F-43m", "cell": {"a": 5.654}, "sites": [["Ga", "4a", 0, 0, 0], ["As", "4c", 0.25, 0.25, 0.25]]}}, "values": {"volume_Å3_per_atom": 23.92, "density_g_per_cm3": 5.02, "formation_energy_eV_per_atom": -0.464, "band_gap_eV": 1.0, "least_direct_gap_eV": 1.0, "magnetic_order": "none"}, "measured": ["Measured at an unlisted temperature: a = 5.654 Å (Wyckoff, Crystal Structures, volume 1, 1963; COD 9008845). The relaxed volume is 5.9% larger."], "notes_on_the_results": {"notes": ["Relaxed GaAs: space group F-43m, 2 atoms in the primitive cell, 23.92 Å³ per atom, 5.02 g/cm³", "Neighbours: Ga has 4 As at 2.50 Å [GaAs₄ tetrahedron]. As has 4 Ga at 2.50 Å.", "Formation energy: −0.464 eV per atom, from α-Ga (space group Cmce) and grey As (space group R-3m).", "Magnetism: no moments.", "r²SCAN had relaxed the crystal to 22.74 Å³ per atom.", "Band gap (B3LYP): 1.00 eV, direct, at Γ. On this structure r²SCAN's gap is 0.56 eV, and direct."]}, "run_times": {"this_calculation": ["r²SCAN single point, 4 runs (2 atoms): from 1 s (6×6×6 k-mesh) to 3 s (6×6×6 k-mesh, spin-polarised) on 4 vCPUs (Intel Xeon), summing to 8 s.", "r²SCAN relaxation (2 atoms, 7×7×7 k-mesh, 4 steps): 4 s on 4 vCPUs (Intel Xeon).", "B3LYP relaxation (2 atoms, 6×6×6 k-mesh, 4 steps): 20 s on 16 vCPUs (Intel Xeon).", "r²SCAN single point with band energies, 2 runs (2 atoms, 8×8×8 k-mesh): 2 s (bands at 2 k-points) and 7 s (bands at 96 k-points) on 4 vCPUs (Intel Xeon).", "B3LYP single point (2 atoms, 7×7×7 k-mesh): 23 s on 16 vCPUs (Intel Xeon).", "Together these used 13 vCPU-minutes."]}}